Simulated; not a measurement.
{"formula": "Ba2Zn5Ga3", "space_group": "P-4m2", "property": "Bader charges", "method": {"name": "r²SCAN, with Bader's analysis of the density", "program": "our DFT code", "known_error": "In our tests on over 100 crystals, our DFT code's and VASP's mean charges of an element differed by 0.01 e in the median, and by about 0.3 e at most, in perchlorates, where our DFT code's match a calculation with all the electrons."}, "notes": ["Sites are numbered by element in the order of the structure's list, and are given only where an element's atoms differ by 0.05 e or more.", "A Bader charge is not an oxidation state: in a salt it's usually smaller, and in an alloy it also counts how the atoms share the space.", "Our own script averages the atoms' charges, and gives any maximum of the density on a bond between two like atoms of a non-metal or metalloid to those atoms.", "Electrons between the atoms, as in an electride, count as an atom's unless the density has a maximum there."], "structure": {"cell": {"a": 4.501, "c": 10.814}, "sites": [["Ba", "2g", 0, 0.5, 0.2484], ["Zn", "1a", 0, 0, 0], ["Zn", "1b", 0.5, 0.5, 0], ["Zn", "1c", 0.5, 0.5, 0.5], ["Zn", "2g", 0, 0.5, 0.8806], ["Ga", "1d", 0, 0, 0.5], ["Ga", "2g", 0, 0.5, 0.6324]], "relaxed_in": "r²SCAN", "starting_structure": "a calculated one from the Alexandria database"}, "values": {"mean_charges_e": {"Ba": 1.21, "Zn": -0.25, "Ga": -0.39}, "charges_of_unlike_sites_e": {"Zn1": -0.22, "Zn2": -0.21, "Zn3": -0.14, "Zn4": -0.34, "Ga1": -0.23, "Ga2": -0.46}, "mean_basin_volumes_Å3": {"Ba": 26.3, "Zn": 19.9, "Ga": 22.3}}, "ground_state": {"method": "r²SCAN", "program": "our DFT code", "energy_above_hull_meV_per_atom": 59, "magnetic_order": "none"}, "run_times": {"this_property": ["Our DFT code, r²SCAN single point with Bader charges (10 atoms, 384 k-points): 42 s on 4 vCPUs (AMD EPYC)."]}}